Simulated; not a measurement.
{"formula": "V2WMn", "space_group": "F-43m", "property": "relaxed structure and formation energy", "method": {"name": "r²SCAN", "program": "dft", "known_error": "On magnetic metals in our tests, it missed measured formation enthalpies by 0.08 eV per atom and volumes by 2% on average. Its competing phases and elements may have used any of our builds. Put on one zero, their energies agreed within 0.13 meV per atom in nine of ten, but about one magnetic run in fifty ended in another state."}, "notes": ["A learned potential took the relaxation's first steps, and DFT finished it. No distortion of lower symmetry was looked for, except any that an order of spins or orbitals brings, so the crystal may be unstable against one.", "The values with spin–orbit coupling rest on a further run, with no atom moved and the spins started along c. All the others leave it out.", "The hull is built from a list of measured and predicted phases of these elements, in the same method. Most of those were relaxed by a learned potential and then loosely by DFT, which in a few left the potential's cell as it was.", "In our tests the cohesive energies of 22 transition metals missed by 0.4 eV per atom on average, and a compound carries its elements' errors in proportion.", "The states at the Fermi level are averaged over about 0.1 eV.", "A label such as V1 counts that element's sites, in the structure's order.", "The formation energy is relative to bcc V, bcc W and antiferromagnetic δ-Mn (lower in r²SCAN than its usual form).", "r²SCAN can give a metal moments that are too large, or that the real one lacks, and can choose the wrong order."], "structure": {"cell": {"a": 5.975}, "sites": [["V", "4a", 0, 0, 0], ["V", "4c", 0.25, 0.25, 0.25], ["W", "4b", 0.5, 0.5, 0.5], ["Mn", "4d", 0.75, 0.75, 0.75]], "relaxed_in": "r²SCAN", "before_relaxation": {"source": "a calculated one from the Open Quantum Materials Database", "space_group": "F-43m", "cell": {"a": 5.951}, "sites": [["V", "4a", 0, 0, 0], ["V", "4c", 0.25, 0.25, 0.25], ["W", "4b", 0.5, 0.5, 0.5], ["Mn", "4d", 0.75, 0.75, 0.75]]}}, "values": {"formation_energy_eV_per_atom": -0.034, "energy_above_hull_meV_per_atom": 119, "cohesive_energy_eV_per_atom": 5.17, "band_gap_eV": 0.0, "states_at_fermi_level_per_eV_per_atom": 0.56, "unenhanced_sommerfeld_coefficient_mJ_per_K2_per_mol_of_atoms": 1.32, "density_g_per_cm3": 10.61, "volume_Å3_per_atom": 13.33, "magnetic_order": "ferrimagnetic", "kind_of_order_is_decided_in_this_method": true, "net_moment_μB_per_formula_unit": 0.68, "formation_energy_with_spin_orbit_eV_per_atom": -0.028, "band_gap_with_spin_orbit_eV": 0.0, "states_at_fermi_level_with_spin_orbit_per_eV_per_atom": 0.6, "dimensions_of_bonding": 3, "is_polar": false, "nearest_neighbours_Å": {"V–Mn": 2.59, "V–V": 2.59, "V–W": 2.59}, "neighbours": {"V1": "4 V at 2.59 Å, 4 Mn at 2.59 Å and 6 W at 2.99 Å", "V2": "4 V at 2.59 Å, 4 W at 2.59 Å and 6 Mn at 2.99 Å", "W": "10 V (4 at 2.59 and 6 at 2.99 Å) and 4 Mn at 2.59 Å", "Mn": "10 V (4 at 2.59 and 6 at 2.99 Å) and 4 W at 2.59 Å"}, "lowest_mixture_of_other_formulas": [{"formula": "VMn", "space_group": "Pm-3m", "share_of_atoms": 0.5, "formation_energy_eV_per_atom": -0.224, "structure_is_from": "the Materials Project"}, {"formula": "VW", "space_group": "Imma", "share_of_atoms": 0.5, "formation_energy_eV_per_atom": -0.083, "structure_is_from": "OQMD"}], "energy_above_that_mixture_meV_per_atom": 119}, "notes_on_the_results": {"notes": ["Another structure of this formula, one built by analogy with a form of V₂CrMn, in space group Fm-3m, lies 46 meV per atom below the crystal. That structure has a formation energy of −0.080 eV per atom and 13.7 Å³ per atom, and is listed with 4 atoms in its primitive cell. On its own mesh of k-points, that structure's gap is zero in r²SCAN."]}, "run_times": {"relaxation_and_ground_state": ["The learned potential PET-OMat, first guess at the structure, which DFT may not use (4 atoms): 7 s on 4 vCPUs (AMD EPYC).", "r²SCAN single point, 4 runs (spin-polarised): from 14 s (4 atoms, 6×6×6 k-mesh) to 92 s (8 atoms, 432 k-points, light settings) on 4 vCPUs (Intel Xeon), summing to 4.0 min.", "r²SCAN relaxation, 4 runs (4 atoms): from 15 s (9×9×9 k-mesh, 5 steps) to 26 s (9×9×9 k-mesh, spin-polarised, 4 steps) on 4 vCPUs, summing to 77 s.", "r²SCAN relaxation, 2 runs (4 atoms, 16×16×16 k-mesh, spin-polarised, 5 steps): 15 to 19 s each on 16 vCPUs (Intel Xeon).", "r²SCAN single point, 15 runs (light settings): from 3 s (4 atoms, 9×9×9 k-mesh) to 38 s (8 atoms, 256 k-points, spin-polarised) on 4 vCPUs (Intel Xeon), summing to 3.6 min.", "r²SCAN single point with band energies (4 atoms, 16×16×16 k-mesh, bands at 145 k-points, spin-polarised): 26 s on 4 vCPUs (Intel Xeon).", "r²SCAN single point with density of states (4 atoms, 14×14×14 k-mesh, spin-polarised): 29 s on 4 vCPUs (Intel Xeon).", "r²SCAN+SOC single point with density of states (4 atoms, 14×14×14 k-mesh): 47 s on 16 vCPUs (Intel Xeon).", "Together these used 61 vCPU-minutes."]}}